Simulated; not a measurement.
{"formula": "MgAu2Ge", "space_group": "P2_1/m", "property": "Mössbauer parameters", "of": {"nucleus": "197Au"}, "method": {"name": "r²SCAN", "program": "dft", "known_error": "Those of linear gold(I) were 11 to 38% too small, and those of square-planar gold(III) up to 1.9 mm/s off, most of all where the measured one is near zero."}, "notes": ["Spin–orbit coupling is left out, which can move the gradients at and beside Au. In our tests it moved some heavy elements' by next to nothing, and Bi's in Bi₂Se₃ by over half.", "The line was fitted to shifts from −1.47 to +2.45 mm/s, so one outside that range may be further off."], "values": {"sites": {"Au": {"isomer_shift_mm_per_s": null, "quadrupole_splitting_mm_per_s": 1.85, "Vzz_1e21_V_per_m2": 17.1, "asymmetry": 0.35, "Vzz_axis": "along a"}}}, "structure": {"cell": {"a": 3.57, "b": 7.028, "c": 6.082, "beta": 106.26}, "sites": [["Mg", "2e", 0.0309, 0.25, 0.0633], ["Au", "4f", 0.3855, 0.044, 0.7617], ["Ge", "2e", 0.7628, 0.25, 0.5115]], "relaxed_in": "r²SCAN", "starting_structure": "a calculated one from the Alexandria database"}, "ground_state": {"method": "r²SCAN", "program": "dft", "energy_above_hull_meV_per_atom": 124, "magnetic_order": "none"}, "notes_on_the_results": {"notes": ["The parameters are for atoms at rest. Velocities are for the γ ray of 77.3 keV. The splitting has the sign of eQVzz, for the ground level's tabulated quadrupole moment Q of +547 mb (Stone, IAEA, INDC(NDS)-0833, 2021).", "At Au the isomer shift comes out as +3.42 mm/s.", "By Löwdin's projections in the DFT code, Au's d orbitals hold 9.69 electrons, and dxy + dx²−y² − (dxz + dyz)/2 − dz² is −0.02, with z along the axis of Vzz. These counts move charge from anions to cations, so they compare only between sites with like neighbours, and to about 0.03 electron. A positive imbalance makes Vzz more positive, but uneven p orbitals, which aren't counted, often outweigh it.", "The isomer shift is against a source in Pt, from the density at the nucleus by a straight line that is fitted to the measured shifts of 12 sites. It misses those by nearly a fifth of their range, so the shift isn't given as a value."]}, "run_times": {"this_property": ["r²SCAN single point with electric field gradients (8 atoms, 2,772 k-points): 68 s on 16 vCPUs (Intel Xeon).", "r²SCAN single point with electric field gradients on a coarser k-mesh as a check (8 atoms, 1,248 k-points): 2.2 min on 4 vCPUs (Intel Xeon).", "r²SCAN single point (8 atoms, 624 k-points): 14 s on 16 vCPUs (AMD EPYC).", "Together these used 31 vCPU-minutes."]}}